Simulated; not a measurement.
{"formula": "Pu2(SO4)3", "space_group": "C2/c", "property": "magnetic ground state among collinear orders", "method": {"name": "r²SCAN+U (U = 1 eV on Pu)", "program": "dft", "known_error": "Our tests don't give its error for the magnetic order of a compound of Np or Pu, and it can choose the wrong order, or give one to a crystal that really has none."}, "notes": ["The moments are spins alone, and a site's is that within a sphere whose radius is about 0.4 of its atom's shortest bond.", "The values with spin–orbit coupling rest on a further run, with no atom moved and the spins started along c. All the others leave it out. A small change in an actinide's spin doesn't show that the coupling matters little.", "The moments on plutonium are the spins alone, without the orbital moment, which opposes the spin and is usually as large or larger. The real moments on plutonium, and their order, may be quite different, or they may vanish. With five 5f electrons plutonium's real moment is about 1 μB at most, and with six it is zero, so a larger spin here doesn't mean a larger real moment.", "With spin–orbit coupling a gap in r²SCAN+U is usually too narrow, so it needn't be nearer the real one than the gap without."], "caution": "Some of these results are doubtful; see the notes after them.", "structure": {"cell": {"a": 16.438, "b": 9.534, "c": 9.736, "beta": 124.35}, "sites": [["Pu", "8f", 0.1114, 0.2475, 0.0706], ["S", "4e", 0, 0.0403, 0.25], ["S", "8f", 0.1424, 0.3903, 0.754], ["O", "8f", 0.0516, 0.315, 0.6294], ["O", "8f", 0.0632, 0.1296, 0.2237], ["O", "8f", 0.0635, 0.0485, 0.8976], ["O", "8f", 0.1317, 0.4592, 0.2133], ["O", "8f", 0.1617, 0.3721, 0.9207], ["O", "8f", 0.2256, 0.3324, 0.7535]], "relaxed_in": "r²SCAN+U (U = 1 eV on Pu)", "starting_structure": "a guess, made by putting other elements into another crystal's structure, and relaxing or resizing it with learned potentials"}, "values": {"magnetic_order": "ferromagnetic", "kind_of_order_is_decided_in_this_method": false, "net_moment_μB_per_formula_unit": 10.0, "magnetisation_T": 0.37, "site_moments_μB": {"Pu": 4.43}, "with_spin_orbit": {"sizes_of_spin_moments_μB": {"Pu": 4.28}, "net_spin_moment_μB_per_formula_unit": 9.71}, "without_it_on_the_same_k_points": {"sizes_of_spin_moments_μB": {"Pu": 4.43}, "net_spin_moment_μB_per_formula_unit": 10.0}, "list_of_orders": [{"order": "parallel spins", "energy_meV_per_magnetic_atom": 0}, {"order": "spins opposed in none of the Pu–Pu pairs at 5.16 Å, all at 5.45 Å and none at 5.65 Å", "energy_meV_per_magnetic_atom": 0.5}, {"order": "spins opposed in none of the Pu–Pu pairs at 5.16 Å, none at 5.45 Å and half at 5.65 Å", "energy_meV_per_magnetic_atom": 0.5}, {"order": "spins opposed in all of the Pu–Pu pairs at 5.16 Å, none at 5.45 Å and all at 5.65 Å", "energy_meV_per_magnetic_atom": 0.5}]}, "ground_state": {"method": "r²SCAN+U", "program": "dft", "energy_above_hull_meV_per_atom": 0}, "notes_on_the_results": {"notes": ["By their coarse meshes of k-points, the list's energies can be several meV off.", "The lowest orders that were compared lie within 1 meV per magnetic atom of each other, so in this method the crystal would order only below about 10 K, if at all, unless other pairs of spins couple more strongly.", "The crystal's relaxation began in space group R-3c with 34 atoms in the primitive cell, and didn't keep that symmetry.", "The magnetic order is undecided, since the lowest states are too close to rank with confidence. The values are for one of them.", "This is the lowest state found from 11 collinear starts. The list's distances and energies, per Pu, are from rougher runs with fewer k-points, on the structure relaxed from parallel spins. In the rougher runs, an opposed order at +1.0 meV per Pu has a gap in r²SCAN+U that is 0.07 eV wider than parallel spins'. The list leaves out further states, from +0.6 up.", "The electrons with a U may settle in several states, and this is the lowest that a search found in this cell. The orbitals with a U have less symmetry than the starting structure, and the atoms were free to follow. An order of f orbitals can distort a crystal far more here than it really does. A run that starts from free atoms' orbitals, with high parallel spins, ends instead in another insulating state. That lies 11 meV per atom above the lowest state that a search of the orbitals finds, with both on a starting guess that a learned potential had relaxed and DFT hadn't."]}}